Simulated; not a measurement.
{"material": "amorphous SiO₂/largely crystalline HfO₂ with an oxide layer of 75% Ge and 25% Pm", "family": "dipole layers between amorphous silica and largely crystalline hafnia", "design": {"dopant": "Ge", "codopant": "Pm", "share": 25}, "added_cations_1e14_per_cm2": {"Ge": 5.44, "Pm": 1.81}, "method": "Learned potentials made this structure. NEP89 quenched the two films, and PET-MAD relaxed them, and then, with every mass set to 25 u, melted the middle of the stack at 5000 K, held it at 3200 K for 4.5 ps, cooled it to 1400 K in 9 ps and then to 100 K, and relaxed it. r²SCAN in our DFT code at 500 eV (PAW, Γ point, dipole correction) then relaxed it for up to 12 steps, towards 0.12 eV/Å. Atoms tagged 0 stayed where the potentials put them, and those tagged 2 moved as one body. The undoped stacks' and crystalline oxides' values were calculated beforehand in our DFT code, with the same PAW files. A threshold shift is the vacuum step of a blank, which is the same stack with a layer of HfO₂, less this stack's. The learned potential is poor for open 4f shells, so it melted La in place of Pm, and only the DFT relaxation tells the two apart. There Pm is trivalent, with its 4f electrons held in the core, so their levels are left out of the gap.", "check_against_measurements": "This method missed its check: for six elements, differences between mean shifts were 0.32 V off, where 0.25 was allowed and predicting no change gives 0.44. That supports a large change's direction, and not its size. The other quantities are unchecked. No measured shift was compared for Ge. No measured shift was compared for Pm.", "limits": "There is no silicon channel, gate metal or fixed charge, and the layer was put at the interface by hand. The potentials have no explicit long-range electrostatics. PET-MAD's energies favour large dipoles more than r²SCAN's do, so it probably exaggerates differences between layers. The slab's free faces can set its gap. The melt's height is fixed by an assumed volume for each oxide, which the added thickness mostly repeats.", "note": "This is one small glass. Its step scatters from glass to glass by 0.6 to 1.2 V, depending on the layer, so only the mean of many is a prediction. A state's shares are as our DFT code divides it among the atoms, and another division would give other shares.", "caution": "Some of these results are doubtful; see the notes after them.", "zero_of_the_shifts": "The blank only adds HfO₂ to HfO₂, which should shift nothing, yet its vacuum step lies 0.26 ± 0.05 V from that of the stack with no layer, for an unknown cause. So the zero of these shifts is unsure by about that much, and those from the blank were mostly more negative than the measured ones. This layer's mean shift is negative from the blank and positive from the stack with no layer, so the calculation doesn't show which way it moves a threshold.", "threshold_shift_of_all_cells_V": {"mean": -0.128, "standard_error": 0.075, "cells": 126, "mean_from_the_stack_with_no_layer": 0.147}, "r2SCAN": {"vacuum_step_hafnia_less_silica_eV": -1.524, "slab_gap_eV": 3.946, "highest_filled_state_shares": {"O": 0.95, "Si": 0.02, "Hf": 0.0, "Ge": 0.02, "Pm": 0.01}, "lowest_empty_state_shares": {"O": 0.53, "Si": 0.01, "Hf": 0.34, "Ge": 0.1, "Pm": 0.01}, "threshold_shift_V": 0.526, "largest_force_left_eV_per_angstrom": 0.102, "dopants": {"Ge": {"effective_coordination_number": 3.93, "oxygen_bond_angstrom": 1.744, "share_of_its_oxygens_on_Si": 0.48, "share_of_its_oxygens_on_Hf": 0.33}, "Pm": {"effective_coordination_number": 5.17, "oxygen_bond_angstrom": 2.358, "share_of_its_oxygens_on_Si": 0.25, "share_of_its_oxygens_on_Hf": 0.67}}, "Si_O_Si_bridges": 39, "oxygens_on_one_Si": 18, "O_O_bonds": 0}, "structure_from_the_learned_potentials": {"cell_angstrom": [10.5, 10.5, 29.0], "elements": "O O Si Si Si Si O Si O O O Si O O O O O O O O Si Si Si Si O O O O O O O Si O O O O O O Si O Si O O O Si Si Si Si O O Si Si Si O O O Si O O O O O O Si Si Si O O O O O O Hf O O O Hf O Hf O O Hf Hf O Hf O O O O Hf O Hf Hf O O O O O O O O O O O O O O O O Hf O O Hf Hf O Hf O O O O Hf Hf Hf O Hf Hf Hf Hf O O O O O O Hf O O O O Hf Hf O O Hf Ge O O O Pm O O O O O O O O Ge Ge O Ge O O Ge Pm Ge O", "tags": "01000011111001110101001001000010001001101101101111101111101100010011000011211122222122212221112211222121211111121222211212121221121122211211212111111111111111111111111", "positions_angstrom": [[1.488, 1.186, 6.843], [3.279, 1.382, 9.665], [5.208, 3.607, 6.187], [2.001, 6.512, 8.408], [0.108, 1.765, 7.537], [2.524, 10.424, 6.617], [1.963, 3.181, 10.933], [0.186, 10.081, 11.716], [6.091, 3.508, 12.296], [8.866, 3.93, 16.571], [7.836, 1.98, 13.773], [10.142, 4.735, 7.837], [2.964, 9.984, 8.136], [8.173, 7.89, 10.095], [4.667, 9.689, 10.216], [9.245, 10.232, 15.998], [0.076, 7.246, 5.043], [8.279, 7.443, 12.654], [6.92, 10.474, 6.056], [9.223, 8.029, 19.518], [5.449, 0.636, 6.389], [6.545, 5.991, 6.329], [5.7, 10.036, 11.444], [3.738, 6.014, 6.052], [5.057, 3.62, 7.803], [6.783, 3.691, 9.535], [7.717, 6.801, 5.573], [5.443, 2.107, 5.71], [2.614, 6.814, 5.219], [1.752, 9.341, 5.685], [2.125, 6.991, 9.952], [5.653, 4.68, 8.867], [9.348, 0.839, 7.028], [1.266, 7.563, 7.412], [7.098, 10.281, 10.681], [9.539, 5.99, 7.017], [3.376, 6.123, 7.637], [2.879, 2.017, 13.179], [8.143, 4.126, 10.264], [9.103, 8.836, 6.158], [8.43, 3.597, 18.088], [0.552, 1.795, 9.101], [10.342, 3.314, 7.057], [9.597, 10.053, 10.495], [7.63, 3.306, 12.926], [9.23, 7.217, 5.973], [2.366, 3.361, 12.491], [10.409, 10.043, 14.855], [4.766, 5.18, 10.136], [9.252, 4.355, 9.134], [1.769, 1.741, 10.195], [4.172, 0.146, 9.014], [1.197, 7.177, 11.287], [8.56, 3.225, 11.539], [7.748, 5.559, 10.943], [1.216, 0.763, 11.36], [8.661, 6.848, 11.195], [7.96, 9.428, 8.253], [10.083, 10.157, 13.237], [5.201, 0.868, 12.179], [6.523, 4.466, 5.761], [3.907, 4.44, 5.624], [3.986, 0.092, 5.87], [8.223, 9.476, 9.859], [1.427, 7.761, 5.795], [8.323, 10.082, 6.826], [6.652, 7.157, 14.896], [5.833, 8.878, 12.567], [5.176, 6.732, 5.862], [1.083, 5.178, 8.448], [6.45, 5.825, 7.979], [5.37, 0.556, 8.009], [0.394, 1.746, 19.877], [4.034, 8.631, 18.682], [7.509, 4.236, 22.134], [10.226, 6.511, 11.052], [5.896, 9.69, 18.498], [9.465, 5.633, 20.374], [7.51, 8.016, 23.513], [0.514, 6.77, 21.932], [4.009, 4.241, 22.144], [5.76, 5.352, 22.418], [4.008, 8.019, 23.519], [2.235, 0.391, 20.221], [5.76, 0.108, 22.426], [0.509, 4.24, 22.144], [9.259, 1.47, 23.906], [7.663, 10.465, 18.093], [2.258, 1.475, 23.913], [4.009, 2.771, 23.537], [5.76, 1.472, 23.904], [0.467, 6.852, 19.738], [7.71, 6.628, 19.85], [5.515, 3.253, 20.217], [2.26, 9.168, 23.95], [2.259, 3.92, 23.957], [0.615, 0.608, 18.07], [2.118, 8.036, 20.156], [9.256, 3.916, 23.955], [0.512, 9.494, 22.134], [4.002, 1.522, 21.95], [3.938, 5.616, 18.146], [2.258, 6.725, 23.897], [7.839, 4.617, 13.869], [7.508, 1.518, 21.948], [5.193, 2.021, 14.942], [1.606, 2.979, 16.948], [9.03, 6.942, 16.788], [2.106, 2.908, 19.807], [5.68, 4.304, 18.477], [6.579, 7.955, 18.947], [3.997, 6.77, 21.933], [9.415, 9.696, 18.304], [0.511, 8.018, 23.518], [5.762, 9.164, 23.945], [2.26, 0.114, 22.431], [7.51, 9.49, 22.127], [2.319, 5.53, 20.213], [6.195, 5.068, 16.519], [4.008, 9.495, 22.134], [2.243, 9.507, 18.801], [0.509, 2.771, 23.538], [4.118, 2.013, 19.928], [9.261, 6.72, 23.885], [2.332, 4.274, 18.344], [9.259, 5.351, 22.417], [2.259, 5.358, 22.422], [3.887, 6.867, 19.802], [5.282, 0.354, 19.986], [5.762, 3.917, 23.956], [9.604, 2.97, 19.014], [0.703, 8.429, 18.01], [5.758, 6.723, 23.884], [0.511, 1.522, 21.951], [7.509, 2.769, 23.534], [4.072, 3.036, 18.114], [9.65, 0.161, 20.106], [9.258, 9.161, 23.943], [0.909, 0.856, 15.099], [0.433, 7.023, 16.32], [9.261, 0.108, 22.427], [3.671, 7.994, 15.99], [7.508, 6.764, 21.93], [8.033, 5.569, 15.615], [1.503, 1.309, 16.632], [3.554, 4.474, 12.657], [1.998, 5.809, 15.372], [7.707, 4.945, 18.732], [7.245, 1.42, 15.848], [5.501, 10.126, 16.56], [10.05, 6.023, 14.666], [1.075, 3.892, 13.327], [0.668, 8.659, 15.197], [5.38, 6.259, 12.794], [1.774, 6.502, 12.638], [3.719, 10.204, 14.235], [0.933, 5.785, 18.029], [5.067, 4.819, 11.838], [3.97, 9.664, 15.842], [5.681, 5.827, 20.185], [1.039, 5.52, 13.911], [1.06, 8.736, 11.576], [2.867, 0.13, 17.008], [4.36, 1.258, 13.665], [4.445, 6.016, 15.307], [6.625, 7.466, 13.198], [7.045, 2.731, 17.924]]}, "structure_after_r2SCAN": {"cell_angstrom": [10.5, 10.5, 29.0], "elements": "O O Si Si Si Si O Si O O O Si O O O O O O O O Si Si Si Si O O O O O O O Si O O O O O O Si O Si O O O Si Si Si Si O O Si Si Si O O O Si O O O O O O Si Si Si O O O O O O Hf O O O Hf O Hf O O Hf Hf O Hf O O O O Hf O Hf Hf O O O O O O O O O O O O O O O O Hf O O Hf Hf O Hf O O O O Hf Hf Hf O Hf Hf Hf Hf O O O O O O Hf O O O O Hf Hf O O Hf Ge O O O Pm O O O O O O O O Ge Ge O Ge O O Ge Pm Ge O", "tags": "01000011111001110101001001000010001001101101101111101111101100010011000011211122222122212221112211222121211111121222211212121221121122211211212111111111111111111111111", "positions_angstrom": [[1.488, 1.186, 6.843], [3.294, 1.389, 9.651], [5.208, 3.607, 6.187], [2.001, 6.512, 8.408], [0.108, 1.765, 7.537], [2.524, 10.424, 6.617], [2.027, 3.239, 10.859], [0.213, 10.121, 11.622], [6.088, 3.591, 12.307], [8.991, 4.117, 16.359], [7.864, 2.071, 13.756], [10.142, 4.735, 7.837], [2.964, 9.984, 8.136], [7.961, 7.994, 10.212], [4.718, 9.71, 10.208], [9.27, 10.298, 15.819], [0.076, 7.246, 5.043], [8.312, 7.419, 12.692], [6.92, 10.474, 6.056], [9.288, 8.124, 19.291], [5.449, 0.636, 6.389], [6.545, 5.991, 6.329], [5.779, 10.163, 11.371], [3.738, 6.014, 6.052], [5.057, 3.62, 7.803], [6.776, 3.697, 9.541], [7.717, 6.801, 5.573], [5.443, 2.107, 5.71], [2.614, 6.814, 5.219], [1.752, 9.341, 5.685], [2.146, 7.045, 9.919], [5.653, 4.68, 8.867], [9.348, 0.839, 7.028], [1.266, 7.563, 7.412], [7.156, 10.487, 10.595], [9.539, 5.99, 7.017], [3.376, 6.123, 7.637], [2.94, 2.085, 13.107], [8.142, 4.152, 10.246], [9.103, 8.836, 6.158], [8.512, 3.676, 17.825], [0.56, 1.824, 9.091], [10.342, 3.314, 7.057], [9.664, 10.007, 10.377], [7.647, 3.375, 12.891], [9.23, 7.217, 5.973], [2.41, 3.415, 12.419], [10.425, 10.114, 14.673], [4.774, 5.222, 10.121], [9.248, 4.359, 9.12], [1.793, 1.787, 10.162], [4.172, 0.146, 9.014], [1.194, 7.255, 11.222], [8.562, 3.253, 11.509], [7.761, 5.599, 10.897], [1.217, 0.835, 11.333], [8.628, 6.914, 11.181], [7.96, 9.428, 8.253], [10.008, 10.201, 13.089], [5.281, 1.013, 12.062], [6.523, 4.466, 5.761], [3.907, 4.44, 5.624], [3.986, 0.092, 5.87], [8.213, 9.538, 9.843], [1.427, 7.761, 5.795], [8.323, 10.082, 6.826], [6.626, 7.304, 14.848], [5.977, 9.04, 12.518], [5.176, 6.732, 5.862], [1.083, 5.178, 8.448], [6.45, 5.825, 7.979], [5.37, 0.556, 8.009], [0.479, 1.83, 19.593], [4.118, 8.726, 18.449], [7.59, 4.33, 21.838], [10.195, 6.688, 10.914], [5.976, 9.744, 18.261], [9.55, 5.717, 20.081], [7.591, 8.11, 23.217], [0.596, 6.864, 21.635], [4.091, 4.335, 21.847], [5.841, 5.446, 22.121], [4.089, 8.113, 23.222], [2.322, 0.483, 19.943], [5.841, 0.202, 22.129], [0.591, 4.334, 21.847], [9.34, 1.565, 23.61], [7.716, 10.576, 17.879], [2.34, 1.569, 23.617], [4.09, 2.865, 23.241], [5.841, 1.567, 23.607], [0.534, 6.958, 19.474], [7.797, 6.701, 19.563], [5.599, 3.308, 19.936], [2.341, 9.262, 23.654], [2.341, 4.014, 23.66], [0.693, 0.688, 17.799], [2.204, 8.12, 19.89], [9.337, 4.01, 23.659], [0.594, 9.588, 21.837], [4.083, 1.616, 21.654], [4.007, 5.714, 17.82], [2.339, 6.819, 23.6], [7.878, 4.739, 13.734], [7.589, 1.612, 21.652], [5.23, 2.017, 14.885], [1.696, 3.06, 16.647], [9.096, 7.105, 16.621], [2.173, 2.996, 19.495], [5.746, 4.374, 18.206], [6.663, 8.011, 18.646], [4.079, 6.864, 21.636], [9.463, 9.772, 18.046], [0.593, 8.112, 23.222], [5.843, 9.258, 23.649], [2.341, 0.208, 22.135], [7.591, 9.584, 21.831], [2.42, 5.61, 19.924], [6.249, 5.149, 16.3], [4.089, 9.589, 21.837], [2.319, 9.587, 18.544], [0.59, 2.865, 23.242], [4.194, 2.087, 19.634], [9.342, 6.815, 23.589], [2.396, 4.365, 18.037], [9.341, 5.445, 22.121], [2.34, 5.452, 22.126], [3.962, 6.942, 19.51], [5.373, 0.428, 19.736], [5.844, 4.011, 23.66], [9.676, 3.037, 18.745], [0.769, 8.515, 17.786], [5.839, 6.818, 23.588], [0.592, 1.617, 21.654], [7.591, 2.863, 23.238], [4.153, 3.117, 17.832], [9.731, 0.249, 19.834], [9.339, 9.255, 23.647], [0.934, 0.915, 14.868], [0.497, 7.118, 16.125], [9.342, 0.202, 22.13], [3.637, 8.078, 15.828], [7.589, 6.858, 21.633], [8.089, 5.705, 15.45], [1.587, 1.386, 16.369], [3.568, 4.556, 12.629], [2.102, 5.838, 15.236], [7.767, 4.986, 18.504], [7.246, 1.372, 15.733], [5.589, 10.13, 16.319], [10.122, 6.072, 14.531], [1.094, 3.894, 13.24], [0.716, 8.749, 15.001], [5.366, 6.38, 12.754], [1.754, 6.503, 12.523], [3.796, 10.241, 14.01], [0.991, 5.87, 17.793], [5.086, 4.906, 11.824], [4.028, 9.721, 15.622], [5.748, 5.904, 19.893], [1.104, 5.516, 13.814], [1.144, 8.81, 11.563], [2.963, 0.231, 16.764], [4.433, 1.337, 13.548], [4.499, 6.142, 15.219], [6.636, 7.576, 13.147], [7.14, 2.801, 17.603]]}, "notes_on_the_results": {"known_limit": "Where our DFT code holds a lanthanide's 4f shell in the core, it uses pslibrary's PAW files with an added f projector. That projector was set by agreement with VASP, so a repeat in VASP isn't wholly independent. "}, "run_times": ["melt and quench of 2 cells with the learned potential PET-MAD, 64 runs (167 atoms): 2,065 to 4,726 s each on 4 vCPUs (AMD EPYC, Intel Xeon).", "r²SCAN relaxation in our DFT code, 127 runs (167 atoms): 105 to 1,175 s each on 16 vCPUs (AMD EPYC, Intel Xeon).", "HSE06 single point in our DFT code, 4 runs (167 atoms): 451 to 855 s each on 16 vCPUs (AMD EPYC)."]}